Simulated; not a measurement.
{"series": "Core levels after adsorption of CF3COOH on the close-packed faces of bare metals", "what_changes": "the metal", "about": "These values are gathered from the members' own records, and the series may have further members that aren't given here. A pair of members is compared in the methods that have both. The methods disagree on it if two put it in opposite orders, each by more than any stated margin, and it's otherwise too close to tell if one is within that margin. Signs are counted likewise. A percentage is null where the mean size is within the margin. Agreement between methods doesn't show that they're right.", "quantities": [{"quantity": "O 1s binding energy from the Fermi level, in eV", "methods_and_checks": ["Plane-wave PAW DFT in VASP 6.6.1, as the difference of total energies with and without a core hole, corrected on a surface for the hole's periodic images. Each functional takes the same structure, which r²SCAN+rVV10 in our DFT code relaxed, mostly from a learned potential's proposal. Each element's binding energies are tied to one measured line, so the functionals' agreement on their size shows little, and it's their changes between members that test them. The runs have a frozen core, and on our test molecules r²SCAN's 2p shifts of Al, Si, P and S were on average 6 to 7% larger than all-electron PySCF's, by up to 0.6 eV, and some metals' were off by as large a share or more. A small shift whose initial- and final-state parts nearly cancel can be off by a larger one. A member with unlike atoms of an element gives the sort that its note names. Unless the quantity names an element, that atom can be of another element from one member to the next, as the one that binds comes first. Outside metals each face has its own zero, its vacuum level, so a change of binding energy between faces includes that of their potentials, and spectra wouldn't show it as it stands. Members can differ in their site and coverage, and their own records have the known errors."], "members": [{"member": "bare Co(0001)", "note": "1s of O in CF3COOH, bonded to C, and to 3 Co of the surface; its sort is unchecked against measurements", "r²SCAN": 531.08, "RPBE": 531.13, "PBEsol": 531.32}, {"member": "bare Cu(111)", "note": "1s of O in CF3COOH, bonded to C, and to Cu of the surface; its sort is unchecked against measurements", "r²SCAN": 532.31, "RPBE": 532.16, "PBEsol": 532.26}, {"member": "bare Mo(110)", "note": "1s of O in CF3COOH, bonded to C, and to 2 Mo of the surface; its sort is unchecked against measurements", "r²SCAN": 531.42, "RPBE": 531.43, "PBEsol": 531.62}, {"member": "bare Ru(0001)", "note": "1s of O in CF3COOH, bonded to C, and to Ru of the surface; its sort is unchecked against measurements", "r²SCAN": 530.23, "RPBE": 530.29, "PBEsol": 530.45}, {"member": "bare Rh(111)", "note": "1s of O in CF3COOH, bonded to C, and to Rh of the surface; its sort is unchecked against measurements", "r²SCAN": 530.21, "RPBE": 530.26, "PBEsol": 530.41}, {"member": "bare W(110)", "note": "1s of O in CF3COOH, bonded to C, and to 2 W of the surface; its sort is unchecked against measurements", "r²SCAN": 531.72, "RPBE": 531.74, "PBEsol": 531.93}, {"member": "bare Ir(111)", "note": "1s of O in CF3COOH, bonded to C, and to Ir of the surface; its sort is unchecked against measurements", "r²SCAN": 530.24, "RPBE": 530.32, "PBEsol": 530.47}], "agreement": {"margin": 0.1, "all methods": {"on_each_member's_sign": {"agree": 7, "disagree": 0}, "on_each_pair's_order": {"agree": 18, "disagree": 0, "too_close_to_tell": 3}}, "RPBE against r²SCAN": {"on_each_member's_sign": {"agree": 7, "disagree": 0}, "on_each_pair's_order": {"agree": 18, "disagree": 0, "too_close_to_tell": 3}, "mean_difference": 0.0171, "mean_absolute_difference_as_percent_of_the_mean_size": 0.0, "mean_absolute_difference_in_changes_between_members_as_percent_of_their_mean_size": 7.8}, "PBEsol against r²SCAN": {"on_each_member's_sign": {"agree": 7, "disagree": 0}, "on_each_pair's_order": {"agree": 18, "disagree": 0, "too_close_to_tell": 3}, "mean_difference": 0.179, "mean_absolute_difference_as_percent_of_the_mean_size": 0.0, "mean_absolute_difference_in_changes_between_members_as_percent_of_their_mean_size": 9.1}}}, {"quantity": "shift from free CF3COOH's O bonded to C, in eV", "methods_and_checks": ["Plane-wave PAW DFT in VASP 6.6.1, as the difference of total energies with and without a core hole, corrected on a surface for the hole's periodic images. Each functional takes the same structure, which r²SCAN+rVV10 in our DFT code relaxed, mostly from a learned potential's proposal. Each element's binding energies are tied to one measured line, so the functionals' agreement on their size shows little, and it's their changes between members that test them. The runs have a frozen core, and on our test molecules r²SCAN's 2p shifts of Al, Si, P and S were on average 6 to 7% larger than all-electron PySCF's, by up to 0.6 eV, and some metals' were off by as large a share or more. A small shift whose initial- and final-state parts nearly cancel can be off by a larger one. A member with unlike atoms of an element gives the sort that its note names. Unless the quantity names an element, that atom can be of another element from one member to the next, as the one that binds comes first. Outside metals each face has its own zero, its vacuum level, so a change of binding energy between faces includes that of their potentials, and spectra wouldn't show it as it stands. Members can differ in their site and coverage, and their own records have the known errors."], "members": [{"member": "bare Co(0001)", "note": "1s of O in CF3COOH, bonded to C, and to 3 Co of the surface; counted from free CF3COOH's O bonded to C; its sort is unchecked against measurements", "PBEsol": -3.06}, {"member": "bare Cu(111)", "note": "1s of O in CF3COOH, bonded to C, and to Cu of the surface; counted from free CF3COOH's O bonded to C; its sort is unchecked against measurements", "r²SCAN": -2.3, "RPBE": -2.51, "PBEsol": -2.3}, {"member": "bare Mo(110)", "note": "1s of O in CF3COOH, bonded to C, and to 2 Mo of the surface; counted from free CF3COOH's O bonded to C; its sort is unchecked against measurements", "PBEsol": -3.12}, {"member": "bare Ru(0001)", "note": "1s of O in CF3COOH, bonded to C, and to Ru of the surface; counted from free CF3COOH's O bonded to C; its sort is unchecked against measurements", "RPBE": -4.12, "PBEsol": -3.85}, {"member": "bare Rh(111)", "note": "1s of O in CF3COOH, bonded to C, and to Rh of the surface; counted from free CF3COOH's O bonded to C; its sort is unchecked against measurements", "r²SCAN": -4.12, "RPBE": -4.05, "PBEsol": -3.78}, {"member": "bare W(110)", "note": "1s of O in CF3COOH, bonded to C, and to 2 W of the surface; counted from free CF3COOH's O bonded to C; its sort is unchecked against measurements", "RPBE": -2.86, "PBEsol": -2.64}, {"member": "bare Ir(111)", "note": "1s of O in CF3COOH, bonded to C, and to Ir of the surface; counted from free CF3COOH's O bonded to C; its sort is unchecked against measurements", "RPBE": -3.61, "PBEsol": -3.36}]}, {"quantity": "C 1s binding energy from the Fermi level, in eV", "methods_and_checks": ["Plane-wave PAW DFT in VASP 6.6.1, as the difference of total energies with and without a core hole, corrected on a surface for the hole's periodic images. Each functional takes the same structure, which r²SCAN+rVV10 in our DFT code relaxed, mostly from a learned potential's proposal. Each element's binding energies are tied to one measured line, so the functionals' agreement on their size shows little, and it's their changes between members that test them. The runs have a frozen core, and on our test molecules r²SCAN's 2p shifts of Al, Si, P and S were on average 6 to 7% larger than all-electron PySCF's, by up to 0.6 eV, and some metals' were off by as large a share or more. A small shift whose initial- and final-state parts nearly cancel can be off by a larger one. A member with unlike atoms of an element gives the sort that its note names. Unless the quantity names an element, that atom can be of another element from one member to the next, as the one that binds comes first. Outside metals each face has its own zero, its vacuum level, so a change of binding energy between faces includes that of their potentials, and spectra wouldn't show it as it stands. Members can differ in their site and coverage, and their own records have the known errors."], "members": [{"member": "bare Co(0001)", "note": "1s of C in CF3COOH, bonded to 2 O and C, and to Co of the surface; its sort is unchecked against measurements", "r²SCAN": 286.34, "RPBE": 286.43, "PBEsol": 286.59}, {"member": "bare Cu(111)", "note": "1s of C in CF3COOH, bonded to 2 O and C; its sort is unchecked against measurements", "r²SCAN": 287.81, "RPBE": 287.57, "PBEsol": 287.7}, {"member": "bare Mo(110)", "note": "1s of C in CF3COOH, bonded to 2 O and C, and to Mo of the surface; its sort is unchecked against measurements", "r²SCAN": 286.65, "RPBE": 286.61, "PBEsol": 286.75}, {"member": "bare Ru(0001)", "note": "1s of C in CF3COOH, bonded to 2 O and C, and to Ru of the surface; its sort is unchecked against measurements", "r²SCAN": 286.23, "RPBE": 286.23, "PBEsol": 286.36}, {"member": "bare Rh(111)", "note": "1s of C in CF3COOH, bonded to 2 O and C, and to Rh of the surface; its sort is unchecked against measurements", "r²SCAN": 286.34, "RPBE": 286.32, "PBEsol": 286.45}, {"member": "bare W(110)", "note": "1s of C in CF3COOH, bonded to 2 O and C, and to W of the surface; its sort is unchecked against measurements", "r²SCAN": 286.84, "RPBE": 286.8, "PBEsol": 286.94}, {"member": "bare Ir(111)", "note": "1s of C in CF3COOH, bonded to 2 O and C, and to Ir of the surface; its sort is unchecked against measurements", "r²SCAN": 286.43, "RPBE": 286.42, "PBEsol": 286.55}], "agreement": {"margin": 0.1, "all methods": {"on_each_member's_sign": {"agree": 7, "disagree": 0}, "on_each_pair's_order": {"agree": 17, "disagree": 0, "too_close_to_tell": 4}}, "RPBE against r²SCAN": {"on_each_member's_sign": {"agree": 7, "disagree": 0}, "on_each_pair's_order": {"agree": 17, "disagree": 0, "too_close_to_tell": 4}, "mean_difference": -0.0371, "mean_absolute_difference_as_percent_of_the_mean_size": 0.0, "mean_absolute_difference_in_changes_between_members_as_percent_of_their_mean_size": 18.2}, "PBEsol against r²SCAN": {"on_each_member's_sign": {"agree": 7, "disagree": 0}, "on_each_pair's_order": {"agree": 17, "disagree": 0, "too_close_to_tell": 4}, "mean_difference": 0.1, "mean_absolute_difference_as_percent_of_the_mean_size": 0.0, "mean_absolute_difference_in_changes_between_members_as_percent_of_their_mean_size": 19.2}}}, {"quantity": "shift from free CF3COOH's C bonded to 2 O and C, in eV", "methods_and_checks": ["Plane-wave PAW DFT in VASP 6.6.1, as the difference of total energies with and without a core hole, corrected on a surface for the hole's periodic images. Each functional takes the same structure, which r²SCAN+rVV10 in our DFT code relaxed, mostly from a learned potential's proposal. Each element's binding energies are tied to one measured line, so the functionals' agreement on their size shows little, and it's their changes between members that test them. The runs have a frozen core, and on our test molecules r²SCAN's 2p shifts of Al, Si, P and S were on average 6 to 7% larger than all-electron PySCF's, by up to 0.6 eV, and some metals' were off by as large a share or more. A small shift whose initial- and final-state parts nearly cancel can be off by a larger one. A member with unlike atoms of an element gives the sort that its note names. Unless the quantity names an element, that atom can be of another element from one member to the next, as the one that binds comes first. Outside metals each face has its own zero, its vacuum level, so a change of binding energy between faces includes that of their potentials, and spectra wouldn't show it as it stands. Members can differ in their site and coverage, and their own records have the known errors."], "members": [{"member": "bare Co(0001)", "note": "1s of C in CF3COOH, bonded to 2 O and C, and to Co of the surface; counted from free CF3COOH's C bonded to 2 O and C; its sort is unchecked against measurements", "r²SCAN": -5.05, "RPBE": -4.81, "PBEsol": -4.55}, {"member": "bare Cu(111)", "note": "1s of C in CF3COOH, bonded to 2 O and C; counted from free CF3COOH's C bonded to 2 O and C; its sort is unchecked against measurements", "r²SCAN": -3.74, "RPBE": -3.83, "PBEsol": -3.62}, {"member": "bare Mo(110)", "note": "1s of C in CF3COOH, bonded to 2 O and C, and to Mo of the surface; counted from free CF3COOH's C bonded to 2 O and C; its sort is unchecked against measurements", "r²SCAN": -5.11, "RPBE": -4.96, "PBEsol": -4.75}, {"member": "bare Ru(0001)", "note": "1s of C in CF3COOH, bonded to 2 O and C, and to Ru of the surface; counted from free CF3COOH's C bonded to 2 O and C; its sort is unchecked against measurements", "r²SCAN": -5.12, "RPBE": -4.92, "PBEsol": -4.7}, {"member": "bare Rh(111)", "note": "1s of C in CF3COOH, bonded to 2 O and C, and to Rh of the surface; counted from free CF3COOH's C bonded to 2 O and C; its sort is unchecked against measurements", "r²SCAN": -4.92, "RPBE": -4.73, "PBEsol": -4.5}, {"member": "bare W(110)", "note": "1s of C in CF3COOH, bonded to 2 O and C, and to W of the surface; counted from free CF3COOH's C bonded to 2 O and C; its sort is unchecked against measurements", "r²SCAN": -4.65, "RPBE": -4.53, "PBEsol": -4.38}, {"member": "bare Ir(111)", "note": "1s of C in CF3COOH, bonded to 2 O and C, and to Ir of the surface; counted from free CF3COOH's C bonded to 2 O and C; its sort is unchecked against measurements", "r²SCAN": -4.41, "RPBE": -4.24, "PBEsol": -4.05}], "agreement": {"margin": 0.1, "all methods": {"on_each_member's_sign": {"agree": 7, "disagree": 0}, "on_each_pair's_order": {"agree": 17, "disagree": 0, "too_close_to_tell": 4}}, "RPBE against r²SCAN": {"on_each_member's_sign": {"agree": 7, "disagree": 0}, "on_each_pair's_order": {"agree": 17, "disagree": 0, "too_close_to_tell": 4}, "mean_difference": 0.14, "mean_absolute_difference_as_percent_of_the_mean_size": 3.5, "mean_absolute_difference_in_changes_between_members_as_percent_of_their_mean_size": 20.0}, "PBEsol against r²SCAN": {"on_each_member's_sign": {"agree": 7, "disagree": 0}, "on_each_pair's_order": {"agree": 17, "disagree": 0, "too_close_to_tell": 4}, "mean_difference": 0.35, "mean_absolute_difference_as_percent_of_the_mean_size": 7.4, "mean_absolute_difference_in_changes_between_members_as_percent_of_their_mean_size": 25.3}}}, {"quantity": "F 1s binding energy from the Fermi level, in eV", "methods_and_checks": ["Plane-wave PAW DFT in VASP 6.6.1, as the difference of total energies with and without a core hole, corrected on a surface for the hole's periodic images. Each functional takes the same structure, which r²SCAN+rVV10 in our DFT code relaxed, mostly from a learned potential's proposal. Each element's binding energies are tied to one measured line, so the functionals' agreement on their size shows little, and it's their changes between members that test them. The runs have a frozen core, and on our test molecules r²SCAN's 2p shifts of Al, Si, P and S were on average 6 to 7% larger than all-electron PySCF's, by up to 0.6 eV, and some metals' were off by as large a share or more. A small shift whose initial- and final-state parts nearly cancel can be off by a larger one. A member with unlike atoms of an element gives the sort that its note names. Unless the quantity names an element, that atom can be of another element from one member to the next, as the one that binds comes first. Outside metals each face has its own zero, its vacuum level, so a change of binding energy between faces includes that of their potentials, and spectra wouldn't show it as it stands. Members can differ in their site and coverage, and their own records have the known errors."], "members": [{"member": "bare Co(0001)", "note": "1s of F in CF3COOH, bonded to C; its sort is unchecked against measurements", "r²SCAN": 687.51, "RPBE": 687.51, "PBEsol": 687.49}, {"member": "bare Cu(111)", "note": "1s of F in CF3COOH, bonded to C; its own record has a doubt; its sort is unchecked against measurements. With a hole in every cell the work function is under 2 eV, so the species probably draws too many electrons.", "r²SCAN": 688.41, "RPBE": 688.27, "PBEsol": 688.23}, {"member": "bare Mo(110)", "note": "1s of F in CF3COOH, bonded to C; its sort is unchecked against measurements", "r²SCAN": 687.7, "RPBE": 687.63, "PBEsol": 687.61}, {"member": "bare Ru(0001)", "note": "1s of F in CF3COOH, bonded to C; its sort is unchecked against measurements", "r²SCAN": 687.08, "RPBE": 687.03, "PBEsol": 687.0}, {"member": "bare Rh(111)", "note": "1s of F in CF3COOH, bonded to C; its sort is unchecked against measurements", "r²SCAN": 687.03, "RPBE": 686.98, "PBEsol": 686.93}, {"member": "bare W(110)", "note": "1s of F in CF3COOH, bonded to C; its sort is unchecked against measurements", "r²SCAN": 687.73, "RPBE": 687.69, "PBEsol": 687.69}, {"member": "bare Ir(111)", "note": "1s of F in CF3COOH, bonded to C; its sort is unchecked against measurements", "r²SCAN": 686.88, "RPBE": 686.88, "PBEsol": 686.86}], "agreement": {"margin": 0.1, "all methods": {"on_each_member's_sign": {"agree": 7, "disagree": 0}, "on_each_pair's_order": {"agree": 18, "disagree": 0, "too_close_to_tell": 3}}, "RPBE against r²SCAN": {"on_each_member's_sign": {"agree": 7, "disagree": 0}, "on_each_pair's_order": {"agree": 18, "disagree": 0, "too_close_to_tell": 3}, "mean_difference": -0.05, "mean_absolute_difference_as_percent_of_the_mean_size": 0.0, "mean_absolute_difference_in_changes_between_members_as_percent_of_their_mean_size": 8.6}, "PBEsol against r²SCAN": {"on_each_member's_sign": {"agree": 7, "disagree": 0}, "on_each_pair's_order": {"agree": 18, "disagree": 0, "too_close_to_tell": 3}, "mean_difference": -0.0757, "mean_absolute_difference_as_percent_of_the_mean_size": 0.0, "mean_absolute_difference_in_changes_between_members_as_percent_of_their_mean_size": 10.4}}}, {"quantity": "shift from free CF3COOH's F bonded to C, in eV", "methods_and_checks": ["Plane-wave PAW DFT in VASP 6.6.1, as the difference of total energies with and without a core hole, corrected on a surface for the hole's periodic images. Each functional takes the same structure, which r²SCAN+rVV10 in our DFT code relaxed, mostly from a learned potential's proposal. Each element's binding energies are tied to one measured line, so the functionals' agreement on their size shows little, and it's their changes between members that test them. The runs have a frozen core, and on our test molecules r²SCAN's 2p shifts of Al, Si, P and S were on average 6 to 7% larger than all-electron PySCF's, by up to 0.6 eV, and some metals' were off by as large a share or more. A small shift whose initial- and final-state parts nearly cancel can be off by a larger one. A member with unlike atoms of an element gives the sort that its note names. Unless the quantity names an element, that atom can be of another element from one member to the next, as the one that binds comes first. Outside metals each face has its own zero, its vacuum level, so a change of binding energy between faces includes that of their potentials, and spectra wouldn't show it as it stands. Members can differ in their site and coverage, and their own records have the known errors."], "members": [{"member": "bare Co(0001)", "note": "1s of F in CF3COOH, bonded to C; counted from free CF3COOH's F bonded to C; its sort is unchecked against measurements", "r²SCAN": -2.05, "RPBE": -2.07, "PBEsol": -1.94}, {"member": "bare Cu(111)", "note": "1s of F in CF3COOH, bonded to C; counted from free CF3COOH's F bonded to C; its own record has a doubt; its sort is unchecked against measurements. With a hole in every cell the work function is under 2 eV, so the species probably draws too many electrons.", "r²SCAN": -1.31, "RPBE": -1.48, "PBEsol": -1.39}, {"member": "bare Mo(110)", "note": "1s of F in CF3COOH, bonded to C; counted from free CF3COOH's F bonded to C; its sort is unchecked against measurements", "r²SCAN": -2.24, "RPBE": -2.28, "PBEsol": -2.18}, {"member": "bare Ru(0001)", "note": "1s of F in CF3COOH, bonded to C; counted from free CF3COOH's F bonded to C; its sort is unchecked against measurements", "r²SCAN": -2.44, "RPBE": -2.46, "PBEsol": -2.36}, {"member": "bare Rh(111)", "note": "1s of F in CF3COOH, bonded to C; counted from free CF3COOH's F bonded to C; its sort is unchecked against measurements", "r²SCAN": -2.4, "RPBE": -2.41, "PBEsol": -2.31}, {"member": "bare W(110)", "note": "1s of F in CF3COOH, bonded to C; counted from free CF3COOH's F bonded to C; its sort is unchecked against measurements", "r²SCAN": -1.93, "RPBE": -1.99, "PBEsol": -1.92}, {"member": "bare Ir(111)", "note": "1s of F in CF3COOH, bonded to C; counted from free CF3COOH's F bonded to C; its sort is unchecked against measurements", "r²SCAN": -2.13, "RPBE": -2.13, "PBEsol": -2.03}], "agreement": {"margin": 0.1, "all methods": {"on_each_member's_sign": {"agree": 7, "disagree": 0}, "on_each_pair's_order": {"agree": 18, "disagree": 0, "too_close_to_tell": 3}}, "RPBE against r²SCAN": {"on_each_member's_sign": {"agree": 7, "disagree": 0}, "on_each_pair's_order": {"agree": 18, "disagree": 0, "too_close_to_tell": 3}, "mean_difference": -0.0457, "mean_absolute_difference_as_percent_of_the_mean_size": 2.2, "mean_absolute_difference_in_changes_between_members_as_percent_of_their_mean_size": 13.9}, "PBEsol against r²SCAN": {"on_each_member's_sign": {"agree": 7, "disagree": 0}, "on_each_pair's_order": {"agree": 18, "disagree": 0, "too_close_to_tell": 3}, "mean_difference": 0.0529, "mean_absolute_difference_as_percent_of_the_mean_size": 3.7, "mean_absolute_difference_in_changes_between_members_as_percent_of_their_mean_size": 17.3}}}, {"quantity": "shift from free CF3COOH's O bonded to H and C, in eV", "methods_and_checks": ["Plane-wave PAW DFT in VASP 6.6.1, as the difference of total energies with and without a core hole, corrected on a surface for the hole's periodic images. Each functional takes the same structure, which r²SCAN+rVV10 in our DFT code relaxed, mostly from a learned potential's proposal. Each element's binding energies are tied to one measured line, so the functionals' agreement on their size shows little, and it's their changes between members that test them. The runs have a frozen core, and on our test molecules r²SCAN's 2p shifts of Al, Si, P and S were on average 6 to 7% larger than all-electron PySCF's, by up to 0.6 eV, and some metals' were off by as large a share or more. A small shift whose initial- and final-state parts nearly cancel can be off by a larger one. A member with unlike atoms of an element gives the sort that its note names. Unless the quantity names an element, that atom can be of another element from one member to the next, as the one that binds comes first. Outside metals each face has its own zero, its vacuum level, so a change of binding energy between faces includes that of their potentials, and spectra wouldn't show it as it stands. Members can differ in their site and coverage, and their own records have the known errors."], "members": [{"member": "bare Co(0001)", "note": "1s of O in CF3COOH, bonded to H and C, and to Co of the surface; counted from free CF3COOH's O bonded to H and C; its sort is unchecked against measurements", "r²SCAN": -3.32, "RPBE": -3.35, "PBEsol": -3.1}, {"member": "bare Cu(111)", "note": "1s of O in CF3COOH, bonded to H and C; counted from free CF3COOH's O bonded to H and C; its sort is unchecked against measurements", "r²SCAN": -2.84, "RPBE": -2.99, "PBEsol": -2.84}, {"member": "bare Mo(110)", "note": "1s of O in CF3COOH, bonded to H and C, and to Mo of the surface; counted from free CF3COOH's O bonded to H and C; its sort is unchecked against measurements", "r²SCAN": -3.38, "RPBE": -3.42, "PBEsol": -3.19}, {"member": "bare Ru(0001)", "note": "1s of O in CF3COOH, bonded to H and C, and to Ru of the surface; counted from free CF3COOH's O bonded to H and C; its sort is unchecked against measurements", "r²SCAN": -3.81, "RPBE": -3.8, "PBEsol": -3.57}, {"member": "bare Rh(111)", "note": "1s of O in CF3COOH, bonded to H and C, and to Rh of the surface; counted from free CF3COOH's O bonded to H and C; its sort is unchecked against measurements", "r²SCAN": -3.87, "RPBE": -3.85, "PBEsol": -3.63}, {"member": "bare W(110)", "note": "1s of O in CF3COOH, bonded to H and C, and to W of the surface; counted from free CF3COOH's O bonded to H and C; its sort is unchecked against measurements", "r²SCAN": -2.93, "RPBE": -2.98, "PBEsol": -2.81}, {"member": "bare Ir(111)", "note": "1s of O in CF3COOH, bonded to H and C, and to Ir of the surface; counted from free CF3COOH's O bonded to H and C; its sort is unchecked against measurements", "r²SCAN": -3.55, "RPBE": -3.54, "PBEsol": -3.32}], "agreement": {"margin": 0.1, "all methods": {"on_each_member's_sign": {"agree": 7, "disagree": 0}, "on_each_pair's_order": {"agree": 18, "disagree": 0, "too_close_to_tell": 3}}, "RPBE against r²SCAN": {"on_each_member's_sign": {"agree": 7, "disagree": 0}, "on_each_pair's_order": {"agree": 18, "disagree": 0, "too_close_to_tell": 3}, "mean_difference": -0.0329, "mean_absolute_difference_as_percent_of_the_mean_size": 1.3, "mean_absolute_difference_in_changes_between_members_as_percent_of_their_mean_size": 13.4}, "PBEsol against r²SCAN": {"on_each_member's_sign": {"agree": 7, "disagree": 0}, "on_each_pair's_order": {"agree": 18, "disagree": 0, "too_close_to_tell": 3}, "mean_difference": 0.177, "mean_absolute_difference_as_percent_of_the_mean_size": 5.2, "mean_absolute_difference_in_changes_between_members_as_percent_of_their_mean_size": 19.7}}}, {"quantity": "shift from free CF3COOH's C bonded to 3 F and C, in eV", "methods_and_checks": ["Plane-wave PAW DFT in VASP 6.6.1, as the difference of total energies with and without a core hole, corrected on a surface for the hole's periodic images. Each functional takes the same structure, which r²SCAN+rVV10 in our DFT code relaxed, mostly from a learned potential's proposal. Each element's binding energies are tied to one measured line, so the functionals' agreement on their size shows little, and it's their changes between members that test them. The runs have a frozen core, and on our test molecules r²SCAN's 2p shifts of Al, Si, P and S were on average 6 to 7% larger than all-electron PySCF's, by up to 0.6 eV, and some metals' were off by as large a share or more. A small shift whose initial- and final-state parts nearly cancel can be off by a larger one. A member with unlike atoms of an element gives the sort that its note names. Unless the quantity names an element, that atom can be of another element from one member to the next, as the one that binds comes first. Outside metals each face has its own zero, its vacuum level, so a change of binding energy between faces includes that of their potentials, and spectra wouldn't show it as it stands. Members can differ in their site and coverage, and their own records have the known errors."], "members": [{"member": "bare Co(0001)", "note": "1s of C in CF3COOH, bonded to 3 F and C; counted from free CF3COOH's C bonded to 3 F and C; its sort is unchecked against measurements", "r²SCAN": -2.7, "RPBE": -2.67, "PBEsol": -2.5}, {"member": "bare Cu(111)", "note": "1s of C in CF3COOH, bonded to 3 F and C; counted from free CF3COOH's C bonded to 3 F and C; its own record has a doubt; its sort is unchecked against measurements", "r²SCAN": -1.8, "RPBE": -1.97, "PBEsol": -1.86}, {"member": "bare Mo(110)", "note": "1s of C in CF3COOH, bonded to 3 F and C; counted from free CF3COOH's C bonded to 3 F and C; its sort is unchecked against measurements", "r²SCAN": -2.86, "RPBE": -2.9, "PBEsol": -2.76}, {"member": "bare Ru(0001)", "note": "1s of C in CF3COOH, bonded to 3 F and C; counted from free CF3COOH's C bonded to 3 F and C; its sort is unchecked against measurements", "r²SCAN": -3.02, "RPBE": -3.0, "PBEsol": -2.86}, {"member": "bare Rh(111)", "note": "1s of C in CF3COOH, bonded to 3 F and C; counted from free CF3COOH's C bonded to 3 F and C; its sort is unchecked against measurements", "r²SCAN": -2.96, "RPBE": -2.92, "PBEsol": -2.78}, {"member": "bare W(110)", "note": "1s of C in CF3COOH, bonded to 3 F and C; counted from free CF3COOH's C bonded to 3 F and C; its sort is unchecked against measurements", "r²SCAN": -2.51, "RPBE": -2.56, "PBEsol": -2.48}, {"member": "bare Ir(111)", "note": "1s of C in CF3COOH, bonded to 3 F and C; counted from free CF3COOH's C bonded to 3 F and C; its sort is unchecked against measurements", "r²SCAN": -2.63, "RPBE": -2.61, "PBEsol": -2.48}], "agreement": {"margin": 0.1, "all methods": {"on_each_member's_sign": {"agree": 7, "disagree": 0}, "on_each_pair's_order": {"agree": 15, "disagree": 0, "too_close_to_tell": 6}}, "RPBE against r²SCAN": {"on_each_member's_sign": {"agree": 7, "disagree": 0}, "on_each_pair's_order": {"agree": 16, "disagree": 0, "too_close_to_tell": 5}, "mean_difference": -0.0214, "mean_absolute_difference_as_percent_of_the_mean_size": 2.0, "mean_absolute_difference_in_changes_between_members_as_percent_of_their_mean_size": 17.7}, "PBEsol against r²SCAN": {"on_each_member's_sign": {"agree": 7, "disagree": 0}, "on_each_pair's_order": {"agree": 15, "disagree": 0, "too_close_to_tell": 6}, "mean_difference": 0.109, "mean_absolute_difference_as_percent_of_the_mean_size": 4.8, "mean_absolute_difference_in_changes_between_members_as_percent_of_their_mean_size": 23.8}}}, {"quantity": "shift from the substrate's own line, of a surface atom that the species has changed, in eV", "methods_and_checks": ["Plane-wave PAW DFT in VASP 6.6.1, as the difference of total energies with and without a core hole, corrected on a surface for the hole's periodic images. Each functional takes the same structure, which r²SCAN+rVV10 in our DFT code relaxed, mostly from a learned potential's proposal. Each element's binding energies are tied to one measured line, so the functionals' agreement on their size shows little, and it's their changes between members that test them. The runs have a frozen core, and on our test molecules r²SCAN's 2p shifts of Al, Si, P and S were on average 6 to 7% larger than all-electron PySCF's, by up to 0.6 eV, and some metals' were off by as large a share or more. A small shift whose initial- and final-state parts nearly cancel can be off by a larger one. A member with unlike atoms of an element gives the sort that its note names. Unless the quantity names an element, that atom can be of another element from one member to the next, as the one that binds comes first. Outside metals each face has its own zero, its vacuum level, so a change of binding energy between faces includes that of their potentials, and spectra wouldn't show it as it stands. Members can differ in their site and coverage, and their own records have the known errors."], "members": [{"member": "bare Co(0001)", "note": "2p3/2 of surface Co bonded to 9 Co, and to C and O of the species; its own record has a doubt; its sort is unchecked against measurements", "r²SCAN": 0.03, "RPBE": 0.01, "PBEsol": -0.01}, {"member": "bare Cu(111)", "note": "2p3/2 of surface Cu bonded to 9 Cu, and to O of the species; its sort is unchecked against measurements", "r²SCAN": -0.34, "RPBE": -0.34, "PBEsol": -0.34}, {"member": "bare Mo(110)", "note": "3d5/2 of surface Mo bonded to 10 Mo, and to O of the species; its sort is unchecked against measurements", "r²SCAN": -0.04, "RPBE": -0.07, "PBEsol": -0.06}, {"member": "bare Ru(0001)", "note": "3d5/2 of surface Ru bonded to 9 Ru, and to O of the species; its sort is unchecked against measurements", "r²SCAN": -0.19, "RPBE": -0.19, "PBEsol": -0.16}, {"member": "bare Rh(111)", "note": "3d5/2 of surface Rh bonded to 9 Rh, and to O of the species; its sort is unchecked against measurements", "r²SCAN": -0.21, "RPBE": -0.24, "PBEsol": -0.22}, {"member": "bare W(110)", "note": "4f7/2 of surface W bonded to 10 W, and to O of the species; its sort is unchecked against measurements", "r²SCAN": 0.0, "RPBE": 0.0, "PBEsol": 0.02}, {"member": "bare Ir(111)", "note": "4f7/2 of surface Ir bonded to 9 Ir, and to O of the species; its sort is unchecked against measurements", "r²SCAN": -0.16, "RPBE": -0.17, "PBEsol": -0.16}], "agreement": {"margin": 0.1, "all methods": {"on_each_member's_sign": {"agree": 4, "disagree": 0, "too_close_to_tell": 3}, "on_each_pair's_order": {"agree": 12, "disagree": 0, "too_close_to_tell": 9}}, "RPBE against r²SCAN": {"on_each_member's_sign": {"agree": 4, "disagree": 0, "too_close_to_tell": 3}, "on_each_pair's_order": {"agree": 13, "disagree": 0, "too_close_to_tell": 8}, "mean_difference": -0.0129, "mean_absolute_difference_as_percent_of_the_mean_size": 9.3, "mean_absolute_difference_in_changes_between_members_as_percent_of_their_mean_size": 10.1}, "PBEsol against r²SCAN": {"on_each_member's_sign": {"agree": 4, "disagree": 0, "too_close_to_tell": 3}, "on_each_pair's_order": {"agree": 13, "disagree": 0, "too_close_to_tell": 8}, "mean_difference": -0.00286, "mean_absolute_difference_as_percent_of_the_mean_size": 12.4, "mean_absolute_difference_in_changes_between_members_as_percent_of_their_mean_size": 17.9}}}]}